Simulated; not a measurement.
{"formula": "Th6As2P3S", "space_group": "C2/m", "property": "orbital make-up of the electronic states", "method": {"name": "r²SCAN+rVV10, with Löwdin's projections of the states", "program": "our DFT code", "known_error": "In our tests on 61 crystals, our DFT code and VASP agreed within 0.05 eV on a centre and 1 point on a share nine times in ten, but another choice of orbitals often changes a share by 10 to 60% of itself, and typically moves a centre by 0.1 eV, or by 0.3 for an early metal's d and 0.7 for a metal's p."}, "notes": ["Our DFT code projects the states on free atoms' orbitals, made orthogonal by Löwdin's method, and our own script averages over energy, so counts and shares are approximate.", "A shell's centre is the mean energy of the middle 80% of its filled states, over all its element's atoms, and its marks are the means around their 10% and 90% points. Its count includes its share of the bonds, so a formally empty shell has one too.", "Energies are from the Fermi level, and states are counted down to −12 eV, or −17 for Th 6d, As 4s, As 4p, P 3p and S 3p. A shell may have gaps between its marks, so its centre is a mean and needn't be a level. Weight in a distant band can pull a mark far out, and the centre too.", "Densities of states are of both spins, and are converged to about 5%, except beside narrow peaks and in dips. Those at the Fermi level are averaged over about 0.1 eV, so beside a steep edge they take in its tail.", "The rest of the states lies in shells that aren't named, such as most elements' outer s, or in no orbital, as between the atoms. Most metals' empty p shells aren't projected on, so their neighbours' counts and shares take in part of that weight.", "The d shell of Th is wide enough to take in part of the neighbours' states, so its weight in the filled states and at the Fermi level can be too high.", "The f shell of Th is empty in the free atom, so its count is mixed in from other states, and its weight in the filled states and at the Fermi level depends much on the projection.", "These states are calculated without spin–orbit coupling, which would split Th 5f and Th 6d."], "structure": {"cell": {"a": 18.141, "b": 4.153, "c": 8.324, "beta": 103.61}, "sites": [["Th", "4i", 0.1644, 0, 0.0908], ["Th", "4i", 0.1681, 0, 0.5756], ["Th", "4i", 0.4965, 0, 0.7534], ["As", "4i", 0.3344, 0, 0.1677], ["P", "2a", 0, 0, 0], ["P", "4i", 0.3322, 0, 0.6656], ["S", "2c", 0, 0, 0.5]], "relaxed_in": "r²SCAN+rVV10", "starting_structure": "a calculated one from the Alexandria database"}, "values": {"filled_shells": {"Th 6d": {"electrons_per_atom": 2.7, "centre_eV": null, "lower_mark_eV": null, "upper_mark_eV": -0.5}, "Th 5f": {"electrons_per_atom": 0.6, "centre_eV": -1.98, "lower_mark_eV": -5.5, "upper_mark_eV": -0.2}, "As 4s": {"electrons_per_atom": 1.4, "centre_eV": -10.99, "lower_mark_eV": -11.4, "upper_mark_eV": -9.7}, "As 4p": {"electrons_per_atom": 3.6, "centre_eV": -3.1, "lower_mark_eV": -4.5, "upper_mark_eV": -2.1}, "P 3p": {"electrons_per_atom": 3.6, "centre_eV": -3.35, "lower_mark_eV": -4.6, "upper_mark_eV": -2.4}, "S 3p": {"electrons_per_atom": 4.4, "centre_eV": -5.09, "lower_mark_eV": -5.7, "upper_mark_eV": -3.5}}, "states_at_the_fermi_level_per_eV_per_atom": 0.53, "mean_states_per_eV_per_atom_in_ranges_from_the_fermi_level": {"−1.5 to 0 eV": 0.36, "−0.3 to 0 eV": 0.54, "0 to 0.3 eV": 0.6, "0 to 1.5 eV": 0.92}, "shares_at_the_fermi_level_percent": {"Th 6d": 53, "Th 5f": 34, "P 3p": 4, "As 4p": 3, "S 3p": 1, "the rest": 6}, "states_at_the_fermi_level_per_eV_per_atom_of_its_element": {"Th 6d": 0.57, "Th 5f": 0.36, "As 4s": 0.003, "As 4p": 0.091, "P 3p": 0.077, "S 3p": 0.047}}, "ground_state": {"method": "r²SCAN+rVV10", "program": "our DFT code", "energy_above_hull_meV_per_atom": 6, "magnetic_order": "none"}, "notes_on_the_results": {"notes": ["Part of Th 6d lies far down, among the s bands, which pull its lower mark down to −8.9 eV, and can pull its centre too, which comes out at −3.24 eV, so neither is given as a value.", "Within 1.5 eV of the Fermi level the density of states, per eV and atom and averaged over about 0.1 eV, is highest (2.26) at the upper end of that range. Within 1.5 eV of the Fermi level it is lowest (0.16) at the lower end of that range."]}, "run_times": {"this_property": ["Our DFT code, r²SCAN+rVV10 single point with density of states (12 atoms, 405 k-points, 2,048-point k-mesh for the density of states): 2.3 min on 16 vCPUs (Intel Xeon)."]}}